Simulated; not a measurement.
{"formula": "Mn4CrS8", "space_group": "R-3m", "property": "Bader charges", "method": {"name": "r²SCAN, with Bader's analysis of the density", "program": "our DFT code", "known_error": "In our tests on over 100 crystals, our DFT code's and VASP's mean charges of an element differed by 0.01 e in the median, and by about 0.3 e at most, in perchlorates, where our DFT code's match a calculation with all the electrons."}, "notes": ["Sites are numbered by element in the order of the structure's list, and are given only where an element's atoms differ by 0.05 e or more.", "A Bader charge is not an oxidation state: in a salt it's usually smaller, and in an alloy it also counts how the atoms share the space.", "Our own script averages the atoms' charges, and gives any maximum of the density on a bond between two like atoms of a non-metal or metalloid to those atoms.", "Electrons between the atoms, as in an electride, count as an atom's unless the density has a maximum there.", "The remaining notes are on the crystal's structure and ground state.", "Without a U, r²SCAN can turn an insulating sulfide or selenide with moments into a metal, as r²SCAN did GaV₄S₈ in our tests, though most such metals had no gap in HSE06 either.", "r²SCAN can give a metal moments that are too large, or that the real one lacks, and can choose the wrong order."], "caution": "The crystal's structure or ground state is in some doubt; see the notes after the results.", "structure": {"cell": {"a": 6.934, "c": 17.213}, "sites": [["Mn", "3a", 0, 0, 0], ["Mn", "9e", 0.5, 0, 0], ["Cr", "3b", 0, 0, 0.5], ["S", "6c", 0, 0, 0.2587], ["S", "18h", 0.1595, 0.8405, 0.5865]], "relaxed_in": "r²SCAN", "starting_structure": "a calculated one from the Alexandria database"}, "values": {"mean_charges_e": {"Mn": 1.34, "Cr": 1.4, "S": -0.85}, "charges_of_unlike_sites_e": {"S1": -0.74, "S2": -0.88}, "mean_basin_volumes_Å3": {"Mn": 9.6, "Cr": 9.9, "S": 23.8}}, "ground_state": {"method": "r²SCAN", "program": "our DFT code", "energy_above_hull_meV_per_atom": 48, "magnetic_order": "ferromagnetic"}, "notes_on_the_results": {"notes": ["The remaining notes are on the crystal's structure and ground state.", "The Mn ions lie on a symmetry axis and, by a rough count from the net moment, may have their d level partly filled, and no run started from a Jahn–Teller distortion that alternates from ion to ion. So r²SCAN could have missed a gap that needs such a distortion, or an order of the orbitals or charges."]}, "run_times": {"this_property": ["Our DFT code, r²SCAN single point with Bader charges (13 atoms, 7×7×7 k-mesh, spin-polarised): 25 s on 16 vCPUs (AMD EPYC)."]}}